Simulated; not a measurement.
{"formula": "PbNb(PO4)2", "space_group": "C2/m", "property": "electric field gradients and quadrupole couplings", "method": {"name": "r²SCAN", "program": "dft", "known_error": "In our tests on 74 crystals, none a known magnet or with a U, 83 quadrupole couplings lay typically 10% from the measured ones, but small ones can be far off, and in four salts with nearly degenerate d orbitals Fe's Mössbauer splittings were mostly 1.6 to 3 times too large."}, "notes": ["The gradients are for atoms at rest. Vzz is the tensor's principal value of largest size. A coupling is the size of eQVzz/h, for the isotope's tabulated quadrupole moment Q (Stone, IAEA, INDC(NDS)-0833, 2021). A site's number counts its element's sites in the structure's order.", "Spin–orbit coupling is left out, which can move the gradients at and beside Pb. In our tests it moved some heavy elements' by next to nothing, and Bi's in Bi₂Se₃ by over half.", "We haven't compared a gradient at Pb with measurement, so the known error doesn't cover it.", "The gradients are those of the magnetic state, whose order, uneven filling of the orbitals or slight distortion can give a site a gradient or an asymmetry that the structure's symmetry forbids. Where it makes a site's atoms differ, the largest is given. An NQR line leaves out the hyperfine field of that order, which would split it.", "The remaining notes are on the crystal's structure and ground state.", "r²SCAN can choose the wrong magnetic order, or give one to a crystal that really has none."], "caution": "The crystal's structure or ground state is in some doubt; see the notes after the results.", "structure": {"cell": {"a": 8.277, "b": 5.295, "c": 7.622, "beta": 93.65}, "sites": [["Pb", "2a", 0, 0, 0], ["Nb", "2c", 0, 0, 0.5], ["P", "4i", 0.3634, 0, 0.7265], ["O", "4i", 0.2301, 0, 0.5735], ["O", "4i", 0.299, 0, 0.9067], ["O", "8j", 0.034, 0.2594, 0.2983]], "relaxed_in": "r²SCAN", "starting_structure": "a calculated one from the Alexandria database"}, "values": {"sites": {"Pb": {"Vzz_1e21_V_per_m2": -15.6, "asymmetry": 0.74}, "Nb": {"Vzz_1e21_V_per_m2": -8.45, "asymmetry": 0.6, "Vzz_axis": "at 53° to its shortest bond (to O)", "isotope": "93Nb", "quadrupole_coupling_size_MHz": 65.4, "highest_NQR_line_MHz": 10.6}, "P": {"Vzz_1e21_V_per_m2": -3.32, "asymmetry": 0.58}, "O1": {"Vzz_1e21_V_per_m2": 8.8, "asymmetry": 0.03, "isotope": "17O", "quadrupole_coupling_size_MHz": 5.45, "highest_NQR_line_MHz": 1.63}, "O2": {"Vzz_1e21_V_per_m2": 7.74, "asymmetry": 0.33, "isotope": "17O", "quadrupole_coupling_size_MHz": 4.79, "highest_NQR_line_MHz": 1.41}, "O3": {"Vzz_1e21_V_per_m2": 8.86, "asymmetry": 0.28, "isotope": "17O", "quadrupole_coupling_size_MHz": 5.48, "highest_NQR_line_MHz": 1.62}}}, "ground_state": {"method": "r²SCAN", "program": "dft", "energy_above_hull_meV_per_atom": 36, "magnetic_order": "antiferromagnetic"}, "notes_on_the_results": {"notes": ["By Löwdin's projections, Nb's d orbitals hold 3.09 electrons, and dxy + dx²−y² − (dxz + dyz)/2 − dz² is −0.16, with z along the axis of Vzz. These counts move charge from anions to cations, so they compare only between sites with like neighbours, and to about 0.03 electron. A positive imbalance makes Vzz more positive, but uneven p orbitals, which aren't counted, often outweigh it.", "The remaining notes are on the crystal's structure and ground state.", "Without a U, the gap in r²SCAN of a compound with moments on an open d shell can be several times too narrow."]}, "run_times": {"this_property": ["r²SCAN single point with electric field gradients (24 atoms, 128 k-points, spin-polarised): 58 s on 16 vCPUs (Intel Xeon).", "r²SCAN single point (24 atoms, 128 k-points, spin-polarised): 85 s on 16 vCPUs (Intel Xeon).", "Together these used 38 vCPU-minutes."]}}